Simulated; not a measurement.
{"formula": "MnPdPtAl", "space_group": "F-43m", "property": "magnetic ground state among collinear orders", "method": {"name": "r²SCAN", "program": "dft", "known_error": "On metals of V to Ni other than oxides and halides in our tests, it told rightly whether a magnet has a net moment or is an antiferromagnet in 82 of 96, made strong magnets' net moments 14% too large on average, and gave moments to 13 of 22 that have no magnetic order. Its competing phases and elements may have used any of our builds. Put on one zero, their energies agreed within 0.13 meV per atom in nine of ten, but about one magnetic run in fifty ended in another state."}, "notes": ["The moments are spins alone, and a site's is that within a sphere whose radius is about 0.4 of its atom's shortest bond.", "The values with spin–orbit coupling rest on a further run, with no atom moved and the spins started along c. All the others leave it out.", "Plain r²SCAN's moments in the antiferromagnetic metals that we tested were about right where the measured ones are large, but 1 to 2 μB too high where those are about 2 μB or less. Plain r²SCAN also gives moments, small or large, to many metals that have no magnetic order."], "caution": "Some of these results are doubtful; see the notes after them.", "values": {"magnetic_order": "antiferromagnetic", "kind_of_order_is_decided_in_this_method": false, "net_moment_μB_per_formula_unit": 0.0, "site_moments_μB": {"Mn": [4.06, -4.06]}, "with_spin_orbit": {"sizes_of_spin_moments_μB": {"Mn": 4.04}}, "without_it_on_the_same_k_points": {"sizes_of_spin_moments_μB": {"Mn": 4.05}}, "list_of_orders": [{"order": "parallel spins", "energy_meV_per_magnetic_atom": 0}, {"order": "the ground state's order (spins opposed in 2/3 of the Mn–Mn pairs at 4.35 Å and 1/3 at 6.16 Å)", "energy_meV_per_magnetic_atom": 1.0}, {"order": "spins opposed in half of the Mn–Mn pairs at 4.35 Å and all at 6.16 Å", "energy_meV_per_magnetic_atom": 5.4}, {"order": "spins opposed in 7/12 of the Mn–Mn pairs at 4.35 Å and half at 6.16 Å", "energy_meV_per_magnetic_atom": 24}]}, "structure": {"cell": {"a": 6.159}, "sites": [["Mn", "4a", 0, 0, 0], ["Pd", "4c", 0.25, 0.25, 0.25], ["Pt", "4d", 0.75, 0.75, 0.75], ["Al", "4b", 0.5, 0.5, 0.5]], "relaxed_in": "r²SCAN", "starting_structure": "a calculated one from the Alexandria database"}, "ground_state": {"method": "r²SCAN", "program": "dft", "energy_above_hull_meV_per_atom": 25}, "notes_on_the_results": {"notes": ["By their coarse meshes of k-points, the list's energies can be several meV off.", "The magnetic order is undecided, since the lowest states are too close to rank with confidence. One of them has a net moment of 4.4 μB per formula unit, and the values are for another. Spins are opposed in 2/3 of the Mn–Mn pairs at 4.36 Å and in 1/3 at 6.16 Å.", "This is the lowest state found from five collinear starts. The list's distances and energies, per Mn, are from rougher runs with fewer k-points, on the structure relaxed from parallel spins. With the two compared states relaxed and with the full k-points, this state lies 2.4 meV per Mn below parallel spins. The list leaves out further states, from +31 up.", "In its magnetic order, a distortion strains the crystal by up to 2.3%, which is averaged out in the structure that is given."]}}